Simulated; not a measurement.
{"formula": "YZr2Pt9", "space_group": "P4/mmm", "property": "electric field gradients and quadrupole couplings", "method": {"name": "r²SCAN", "program": "dft", "known_error": "These runs use's own PAW data, which differ from the ground state's."}, "notes": ["The gradients are for atoms at rest. Vzz is the tensor's principal value of largest size. A coupling is the size of eQVzz/h, for the isotope's tabulated quadrupole moment Q (Stone, IAEA, INDC(NDS)-0833, 2021). A site's number counts its element's sites in the structure's order.", "Spin–orbit coupling is left out, which can move the gradients at and beside Pt. In our tests it moved some heavy elements' by next to nothing, and Bi's in Bi₂Se₃ by over half."], "caution": "Some of these results are doubtful; see the notes after them.", "structure": {"cell": {"a": 4.045, "c": 12.146}, "sites": [["Y", "1a", 0, 0, 0], ["Zr", "2g", 0, 0, 0.3334], ["Pt", "1c", 0.5, 0.5, 0], ["Pt", "2e", 0, 0.5, 0.5], ["Pt", "2h", 0.5, 0.5, 0.3369], ["Pt", "4i", 0, 0.5, 0.174]], "relaxed_in": "r²SCAN", "starting_structure": "a calculated one from the Alexandria database"}, "values": {"sites": {"Y": {"Vzz_1e21_V_per_m2": 1.03, "asymmetry": 0.0}, "Zr": {"Vzz_1e21_V_per_m2": -0.57, "asymmetry": 0.0, "isotope": "91Zr", "quadrupole_coupling_size_MHz": 2.44, "highest_NQR_line_MHz": 0.733}, "Pt1": {"Vzz_1e21_V_per_m2": -11.5, "asymmetry": 0.0, "Vzz_axis": "along c"}, "Pt2": {"Vzz_1e21_V_per_m2": -8.94, "asymmetry": 0.11, "Vzz_axis": "at right angles to c"}, "Pt3": {"Vzz_1e21_V_per_m2": -8.43, "asymmetry": 0.0, "Vzz_axis": "along c"}, "Pt4": {"Vzz_1e21_V_per_m2": -10.1, "asymmetry": 0.1, "Vzz_axis": "at right angles to c"}}}, "ground_state": {"method": "r²SCAN", "program": "dft", "energy_above_hull_meV_per_atom": 0, "magnetic_order": "none"}, "notes_on_the_results": {"notes": ["By Löwdin's projections in the DFT code, Pt1's d orbitals hold 9.04 electrons, and dxy + dx²−y² − (dxz + dyz)/2 − dz² is +0.05, with z along the axis of Vzz; Pt2's d orbitals hold 8.99 electrons, and dxy + dx²−y² − (dxz + dyz)/2 − dz² is 0.00, with z along the axis of Vzz; Pt4's d orbitals hold 8.99 electrons, and dxy + dx²−y² − (dxz + dyz)/2 − dz² is +0.01, with z along the axis of Vzz. These counts move charge from anions to cations, so they compare only between sites with like neighbours, and to about 0.03 electron. A positive imbalance makes Vzz more positive, but uneven p orbitals, which aren't counted, often outweigh it.", "The gradient at Pt1, Pt2, Pt3 and Pt4 is what is left of large parts that cancel.", "At Y and Zr, a coarser mesh of k-points may change the gradient by up to a quarter, or by 0.04 × 10²¹ V/m² where it is small.", "We haven't compared a gradient at Pt1, Pt2, Pt3 and Pt4 with measurement, so the known error doesn't cover it."]}, "run_times": {"this_property": ["r²SCAN single point with electric field gradients (12 atoms, 968 k-points): 54 s on 4 vCPUs (Intel Xeon).", "r²SCAN single point with electric field gradients on a coarser k-mesh as a check (12 atoms, 432 k-points): 23 s on 4 vCPUs (Intel Xeon).", "r²SCAN single point (12 atoms, 432 k-points): 39 s on 4 vCPUs (AMD EPYC).", "Together these used 7.7 vCPU-minutes."]}}